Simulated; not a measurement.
{"formula": "La3RhCu2In3", "space_group": "P-62m", "property": "plasma frequency and Fermi velocity", "method": {"name": "r²SCAN", "program": "The DFT code and BoltzTraP2 26.3.1", "known_error": "In our tests on 28 metals, its plasma frequencies missed the measured ones by 13% in the median and were mostly too high, most of all in the magnets Fe and FeSn, at 1.7 and 2.6 times the measured."}, "notes": ["BoltzTraP2 interpolated the bands from 576 irreducible k-points. The sums over the Fermi surface are at 300 K, without spin–orbit coupling. The plasma frequency is Drude's, unscreened. All electrons are taken to have one mean free path λ, which isn't calculated. Correlations that make electrons heavier are left out."], "structure": {"cell": {"a": 7.445, "c": 4.407}, "sites": [["La", "3f", 0.4096, 0, 0], ["Rh", "1a", 0, 0, 0], ["Cu", "2d", "1/3", "2/3", 0.5], ["In", "3g", 0.7579, 0, 0.5]], "relaxed_in": "r²SCAN", "starting_structure": "a calculated one from the Open Quantum Materials Database"}, "values": {"plasma_frequency_eV": 3.31, "rms_fermi_velocity_1e5_m_per_s": 3.55, "resistivity_times_mean_free_path_1e-16_ohm_m2": 17.0, "lowest_plasma_frequency_eV": 3.27, "highest_plasma_frequency_eV": 3.4, "resistivity_times_mean_free_path_along_best_axis_1e-16_ohm_m2": 14.9, "resistivity_times_mean_free_path_along_worst_axis_1e-16_ohm_m2": 18.2}, "ground_state": {"method": "r²SCAN", "program": "dft", "energy_above_hull_meV_per_atom": 42, "magnetic_order": "none"}, "notes_on_the_results": {"notes": ["The plasma frequency is 3.27 eV in the ab plane and 3.40 along c, with a root mean square of 3.31.", "The resistivity times λ is 18.2 × 10⁻¹⁶ Ω m² in the ab plane and 14.9 along c, with a harmonic mean of 17.0."]}, "run_times": {"this_property": ["r²SCAN single point with band energies, 2 runs (9 atoms, 243 k-points): 40 s (bands at 48 k-points) and 60 s (bands at 96 k-points) on 4 vCPUs (AMD EPYC).", "r²SCAN single point with band energies, 5 runs (9 atoms, 243 k-points): from 18 s (bands at 220 k-points) to 63 s (bands at 576 k-points) on 16 vCPUs (AMD EPYC), summing to 3.2 min.", "BoltzTraP2, band interpolation and Boltzmann transport, 4 runs (9 atoms, 6 bands): from 4 s (48 irreducible k-points) to 5 s (576 irreducible k-points) on 4 vCPUs (AMD EPYC), summing to 17 s.", "Together these used 60 vCPU-minutes."]}}